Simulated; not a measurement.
{"formula": "MgTi2CoIr2Ga2", "space_group": "P-4m2", "property": "electric field gradients and quadrupole couplings", "method": {"name": "r²SCAN", "program": "dft", "known_error": "These runs use the DFT code's usual PAW data, as the ground state did."}, "notes": ["The gradients are for atoms at rest. Vzz is the tensor's principal value of largest size. A coupling is the size of eQVzz/h, for the isotope's tabulated quadrupole moment Q (Stone, IAEA, INDC(NDS)-0833, 2021). A site's number counts its element's sites in the structure's order.", "Spin–orbit coupling is left out, which can move the gradients at and beside Ir. In our tests it moved some heavy elements' by next to nothing, and Bi's in Bi₂Se₃ by over half.", "The gradients are those of the magnetic state, whose order, uneven filling of the orbitals or slight distortion can give a site a gradient or an asymmetry that the structure's symmetry forbids. Where it makes a site's atoms differ, the largest is given. An NQR line leaves out the hyperfine field of that order, which would split it.", "The remaining notes are on the crystal's structure and ground state.", "r²SCAN puts the magnetic metals Cr, Fe and Co too low in energy beside many of their compounds, so one that has been made can seem unstable, most of all where that element is among its competing phases.", "r²SCAN can give a metal moments that are too large, or that the real one lacks, and can choose the wrong order."], "caution": "Some of these results are doubtful; see the notes after them.", "values": {"sites": {"Mg": {"Vzz_1e21_V_per_m2": 0.26, "asymmetry": 0.0, "isotope": "25Mg", "quadrupole_coupling_size_MHz": 1.25, "highest_NQR_line_MHz": 0.375}, "Ti": {"Vzz_1e21_V_per_m2": -0.95, "asymmetry": 0.74, "isotope": "49Ti", "quadrupole_coupling_size_MHz": 5.69, "highest_NQR_line_MHz": 1.15}, "Co": {"Vzz_1e21_V_per_m2": 1.22, "asymmetry": 0.0, "isotope": "59Co", "quadrupole_coupling_size_MHz": 12.4, "highest_NQR_line_MHz": 2.66}, "Ir1": {"Vzz_1e21_V_per_m2": 11.0, "asymmetry": 0.0, "Vzz_axis": "along c", "isotope": "191Ir", "quadrupole_coupling_size_MHz": 217, "highest_NQR_line_MHz": 109}, "Ir2": {"Vzz_1e21_V_per_m2": -11.7, "asymmetry": 0.0, "Vzz_axis": "along c", "isotope": "191Ir", "quadrupole_coupling_size_MHz": 231, "highest_NQR_line_MHz": 115}, "Ga": {"Vzz_1e21_V_per_m2": 0.22, "asymmetry": 0.64, "isotope": "69Ga", "quadrupole_coupling_size_MHz": 0.901, "highest_NQR_line_MHz": 0.48}}}, "structure": {"cell": {"a": 4.303, "c": 6.181}, "sites": [["Mg", "1a", 0, 0, 0], ["Ti", "2g", 0, 0.5, 0.2644], ["Co", "1c", 0.5, 0.5, 0.5], ["Ir", "1b", 0.5, 0.5, 0], ["Ir", "1d", 0, 0, 0.5], ["Ga", "2g", 0, 0.5, 0.7406]], "relaxed_in": "r²SCAN", "starting_structure": "a calculated one from the Open Quantum Materials Database"}, "ground_state": {"method": "r²SCAN", "program": "dft", "energy_above_hull_meV_per_atom": 57, "magnetic_order": "antiferromagnetic"}, "notes_on_the_results": {"notes": ["By Löwdin's projections in the DFT code, Ir1's d orbitals hold 8.13 electrons, and dxy + dx²−y² − (dxz + dyz)/2 − dz² is +0.06, with z along the axis of Vzz; Ir2's d orbitals hold 8.05 electrons, and dxy + dx²−y² − (dxz + dyz)/2 − dz² is −0.06, with z along the axis of Vzz. These counts move charge from anions to cations, so they compare only between sites with like neighbours, and to about 0.03 electron. A positive imbalance makes Vzz more positive, but uneven p orbitals, which aren't counted, often outweigh it.", "The gradient at Ir1 and Ir2 is less sure than the known error says.", "At Mg, Ti, Co and Ga, a coarser mesh of k-points may change the gradient by up to a quarter, or by 0.04 × 10²¹ V/m² where it is small."]}, "run_times": {"this_property": ["r²SCAN single point with electric field gradients (16 atoms, 864 k-points, spin-polarised): 3.3 min on 16 vCPUs (Intel Xeon).", "r²SCAN single point with electric field gradients on a coarser k-mesh as a check (16 atoms, 392 k-points, spin-polarised): 5.1 min on 4 vCPUs (Intel Xeon).", "r²SCAN single point (16 atoms, 392 k-points, spin-polarised): 72 s on 16 vCPUs (AMD EPYC).", "Together these used 92 vCPU-minutes."]}}